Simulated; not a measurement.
{"formula": "SrCaMgF6", "space_group": "P-31c", "property": "spin–orbit splittings at the band edges", "method": {"name": "r²SCAN with spin–orbit coupling", "program": "dft", "known_error": "In our tests on 11 semiconductors with no atom heavier than tellurium, r²SCAN's split-off energies were typically 5% under the measured ones (in Carrier and Wei, arXiv:cond-mat/0403409), while its gaps are usually too narrow, and its spin splittings have had only one test against measurement (Sakano et al., arXiv:1205.3005)."}, "notes": ["The bands, and so the gap, were made self-consistent with spin–orbit coupling, with no atom moved.", "The crystal has an inversion, which with time reversal keeps every level twofold, so no band's spins are split.", "Coordinates of k are in the reciprocal axes of the conventional cell.", "The remaining notes are on the crystal's structure and ground state.", "The gap of a halide in r²SCAN is typically 25 to 35% too narrow, by our tests."], "values": {"r²SCAN_gap_without_the_coupling_eV": 7.67, "r²SCAN_gap_with_the_coupling_eV": 7.67, "valence_top_at": "near k = (0.17, 0, 0)", "conduction_bottom_at": "Γ", "valence_spin_splitting_meV": 0, "valence_spin_splitting_coefficient_α_eV_Å": 0, "conduction_spin_splitting_meV": 0, "conduction_spin_splitting_coefficient_α_eV_Å": 0}, "structure": {"cell": {"a": 5.596, "c": 10.064}, "sites": [["Sr", "2b", 0, 0, 0], ["Ca", "2c", "1/3", "2/3", 0.25], ["Mg", "2d", "2/3", "1/3", 0.25], ["F", "12i", 0.0335, 0.372, 0.6405]], "relaxed_in": "r²SCAN", "starting_structure": "a calculated one from the Alexandria database"}, "ground_state": {"method": "r²SCAN", "program": "dft", "energy_above_hull_meV_per_atom": 79, "magnetic_order": "none"}, "notes_on_the_results": {"notes": ["Without the coupling, neither edge is a threefold level that lies clear of the other bands, so no split-off energy is given."]}, "run_times": {"this_property": ["r²SCAN+SOC single point with band energies (18 atoms, 48 k-points, with a search for the band edges over many further k-points): 12 s on 16 vCPUs (AMD EPYC)."]}}